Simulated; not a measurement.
{"film": "amorphous In–Ga–Zn oxide (In:Ga:Zn = 3:2:1)", "defect": "one added H", "method": "Plane-wave PAW DFT in VASP 6.6.1, with the potentials In_d, Ga_d_GW, Zn, O and H, at 450 eV, in a periodic amorphous cell of about 72 metal atoms, made self-consistent at the one k-point (¼, ¼, ¼). Each run begins with a rough one in PBEsol, which in a charged cell gives a BRMIX warning, as it starts from neutral atoms. Every run is a single point at a structure that r²SCAN relaxed in our DFT code, in a cell that a learned potential had quenched. A defect's structure is a minimum from a search about one site. It needn't be the lowest there, nor its charge the stable one. The cell has one defect for about 100 O, and a uniform background cancels any charge. Its O are matched to the perfect film's by the least movement, which also names any vacant site, and a distance from the defect is from the nearest of that site and its H. r²SCAN and LAK are meta-GGAs, and HSE06 is a screened hybrid. A shift is a core electron's binding energy, as XPS sees it, less its element's mean in the perfect cell. An initial-state shift has no hole, and is that of the depth of r²SCAN's 1s level, for the metals too. A shift with the hole comes from the cost in total energy of taking an electron from one atom's O 1s, In 3d, Ga 2p or Zn 2p shell and out of the cell, while the valence electrons relax, without spin, and the atoms and the other core electrons are held. That cost less the 1s level's depth is set against its mean over eight O, or two atoms of that metal, drawn at random from the perfect cell, and the difference is added to the initial-state shift. A defect's cell is aligned with the perfect one on the levels of the half of the atoms that lie furthest from the defect. The atoms described are any hydroxyl's O, the nearest metal to any H on metal and, where electrons are trapped, the nearby metal or pair of metals whose spheres gain most s electrons in r²SCAN. Beside an H, those must also match the metals that hold the electrons in our DFT code. If that leaves no O or no metal, the most changed one is added, which is that within 4 Å whose 1s level the defect moves most, up or down. In, Ga and Zn count as bonded to O within 2.65, 2.35 and 2.5 Å, and to H within 2.45, 2.2 and 2.25, and H to O within 1.3.", "film's_making": "The film is modelled by 8 cubic, periodic and stoichiometric cells of 174 atoms, with no surface and no hydrogen of their own. A learned potential cooled each from a melt, at 10 K/ps from 1,900 to 700 K, at no pressure. r²SCAN relaxed the cells to zero pressure, though a cube keeps a shear stress of about 1 GPa, and aged them: it put a vacancy (neutral, and +2) or a proton at each O, or a hydride beside each metal atom, relaxed, undid that and relaxed again, and kept any form that was over 0.04 eV lower with no O–O or metal–metal bond. A wider search can still find lower ones. A sputtered or ALD film isn't made so, and its structure may differ.", "known_errors": "An initial-state shift can have the wrong sign beside a defect: in our first 450 or so defects, r²SCAN's hole added 0.4 to 1.0 eV at a hydroxyl, and took 0.3 to 1.0 eV from a metal with trapped electrons, 0.2 ± 0.1 from a hydride's metal and 0.1 ± 0.2 from an O beside a vacancy. Beside a charged defect that was alone, with no free carriers, the shifts would be roughly 0.2 eV higher for each positive charge and lower for each negative one, which can be 100% of them, and that isn't added. The few drawn atoms leave the zero of the shifts with a hole unsure by about 0.04 eV, or 8% of a shift of 0.5 eV. In five defects' cells, a cutoff of 600 eV or four k-points moved r²SCAN's shifts by at most 0.01 eV, or 2% of their mean size. Between gases, such shifts were within about 5% of those of PySCF with all electrons, though each metal had only two or three gases. No larger cell was tried, and no second code has repeated a film.", "lab_check": "Against hydroxyls' measured O 1s shifts in eight crystalline hydroxides and oxyhydroxides, r²SCAN's were 14% (0.16 eV) off on average, mostly too small, which passes our bar of 25%. LAK's and HSE06's were 12% off. In amorphous InGaZnO₄, ZnGa₂O₄ and ZnAl₂O₄, seven separations of O 1s from a metal's line, less the same in that metal's own oxide, were 92% (0.23 eV) off in r²SCAN, which misses that bar, though the sources themselves scatter by 0.1 to 0.3 eV. The shifts of metal–metal bonds in GaSe and InSe had the right sign and were 33% too small, but are too few for a test. No shift at a vacancy or a hydride was checked.", "series": "XPS shifts: added H atoms in amorphous In–Ga–Zn oxide (In:Ga:Zn = 3:2:1)", "cell": {"name": "cell 6, site 118", "atoms_with_no_defect": "In36 Ga24 Zn12 O102", "side_Å": 13.09, "film's_density_g/cm³": 6.15}, "charge": "+1", "hydrogen_is": "a hydroxyl", "atoms_within_4_Å_of_the_defect_or_described_below,_by_their_numbers_in_this_cell,_xyz_in_Å": "H 174: 0.00 0.00 0.00; O 92: 0.62 0.49 -0.56; O 145: 0.71 -1.23 1.48; Zn 62: -0.26 2.26 -0.08; O 157: -1.91 1.31 0.28; In 14: 2.35 -0.44 0.50; O 120: 0.43 -2.13 -1.43; In 31: -0.56 -2.53 0.40; In 32: 0.31 -0.29 -2.63; O 100: -2.03 -0.64 -2.30; In 27: -0.15 -1.01 3.35; O 118: 0.25 2.96 -1.91; O 134: 1.03 3.26 0.92; Ga 56: -2.59 1.44 2.01; In 21: -3.22 0.95 -1.26; O 99: 2.20 0.79 -2.80; O 146: 3.21 -1.39 -1.13; O 132: -1.60 -2.35 2.42; O 109: 3.30 1.19 1.36; O 151: -1.87 0.31 3.38; O 97: -2.56 -3.02 -0.26", "atoms": [{"line": "O 1s of atom 92", "is": "a hydroxyl's O", "neighbours_(and_how_many_O_each_metal_has)": "Zn at 2.03 Å (4 O), In at 2.23 Å (5 O), In at 2.24 Å (6 O); H at 0.969 Å", "from_the_defect_Å": 0.97, "in_the_perfect_film": "Zn at 1.90 Å (4 O), In at 2.08 Å (5 O), In at 2.10 Å (6 O)", "moved_from_there_Å": 0.2, "initial-state_shift_in_r²SCAN_eV": 0.88, "of_which_the_change_from_the_perfect_film_eV": 1.68, "shift_with_the_hole_eV": {"r²SCAN": 1.56, "LAK": 1.69, "HSE06": 1.59}}, {"line": "Zn 2p of atom 62", "is": "the most changed metal within 4 Å", "neighbours": "O at 1.92, 1.93, 2.02 and 2.03 Å; nearest metal Zn at 2.74 Å", "from_the_defect_Å": 2.27, "in_the_perfect_film": "O at 1.90, 1.94, 1.95 and 2.09 Å; nearest metal Zn at 2.79 Å", "moved_from_there_Å": 0.3, "initial-state_shift_in_r²SCAN_eV": 0.19, "of_which_the_change_from_the_perfect_film_eV": 0.51, "shift_with_the_hole_eV": {"r²SCAN": 0.16, "LAK": 0.15, "HSE06": 0.18}}], "other_atoms_within_4_Å": {"columns": "the atom (and its neighbours), its distance from the defect in Å, its initial-state shift in r²SCAN, and the change in that from the perfect film, in eV", "rows": ["O 145 (In3) 2.05 0.18 0.32", "O 157 (InGaZn) 2.33 0.28 0.29", "In 14 (5 O) 2.45 0.04 0.44", "O 120 (In3) 2.60 -0.10 0.26", "In 31 (5 O) 2.62 0.31 0.12", "In 32 (6 O) 2.67 0.37 0.34", "O 100 (In3Ga) 3.14 0.53 0.12", "In 27 (5 O) 3.50 0.14 0.02", "O 118 (GaZn3) 3.53 -0.22 0.10", "O 134 (GaZn2) 3.54 -0.20 0.07", "Ga 56 (5 O) 3.59 -0.08 0.05", "In 21 (5 O) 3.59 0.04 0.10", "O 99 (In2Ga) 3.64 0.01 0.18", "O 146 (In3Zn) 3.68 -0.07 0.18", "O 132 (In4) 3.73 0.21 0.02", "O 109 (In2Ga) 3.76 0.17 0.13", "O 151 (In3Ga) 3.88 0.08 0.03", "O 97 (InGa2) 3.96 0.72 0.15"]}, "initial-state_shifts_in_r²SCAN_of_the_cell's_101_O_other_than_a_hydroxyl's": {"mean_change_from_the_perfect_film_of_the_12_within_4_Å_eV": 0.15, "greatest_eV": {"here": 0.81, "at_the_same_sites_in_the_perfect_film": 0.77}, "number_over_+0.8_eV": {"here": 1, "at_the_same_sites_in_the_perfect_film": 0}}, "rough_addition_to_the_shifts_beside_the_defect_if_it_were_alone,_with_no_background_or_free_carriers,_as_a_point_charge_in_the_film's_calculated_static_permittivity_eV": 0.18, "mean_seconds_for_one_hole_on_16_vCPUs,_with_the_last_two_starting_from_r²SCAN's_orbitals": {"the start in PBEsol": 310, "r²SCAN": 446, "LAK": 610, "HSE06": 3338}, "run_times": ["r²SCAN ground state, with core levels and field gradients, in VASP, 2 runs (174 to 175 atoms): 574 to 658 s each on 16 vCPUs (AMD EPYC, Intel Xeon).", "single points with a core hole in r²SCAN, then LAK, then HSE06, in VASP, 2 runs (175 atoms): 4,040 to 5,369 s each on 16 vCPUs (AMD EPYC).", "LAK ground state, with core levels and field gradients, in VASP (175 atoms): 883 s on 16 vCPUs (AMD EPYC).", "HSE06 ground state, with core levels and field gradients, in VASP (175 atoms): 2,909 s on 16 vCPUs (AMD EPYC)."]}